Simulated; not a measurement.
{"formula": "SrFeTa2N4", "space_group": "Cmcm", "property": "relaxed structure and formation energy", "method": {"name": "r²SCAN", "program": "dft", "known_error": "On magnetic metals in our tests, it missed measured formation enthalpies by 0.08 eV per atom and volumes by 2% on average. Its competing phases and elements may have used any of our builds. Put on one zero, their energies agreed within 0.13 meV per atom in nine of ten, but about one magnetic run in fifty ended in another state."}, "notes": ["A learned potential took the relaxation's first steps, and DFT finished it. No distortion of lower symmetry was looked for, except any that an order of spins or orbitals brings, so the crystal may be unstable against one.", "The values with spin–orbit coupling rest on a further run, with no atom moved and the spins started along c. All the others leave it out.", "The hull is built from a list of measured and predicted phases of these elements, in the same method. Most of those were relaxed by a learned potential and then loosely by DFT, which in a few left the potential's cell as it was.", "In our tests the cohesive energies of 22 transition metals missed by 0.4 eV per atom on average, and a compound carries its elements' errors in proportion.", "The states at the Fermi level are averaged over about 0.1 eV.", "A label such as N1 counts that element's sites, in the structure's order.", "Our list of phases has no other structure of this formula, so none was compared.", "r²SCAN can give a metal moments that are too large, or that the real one lacks, and can choose the wrong order.", "r²SCAN puts the magnetic metals Cr, Fe and Co too low in energy beside many of their compounds, so this crystal's energy above the hull may be too high."], "caution": "Some of these results are doubtful; see the notes after them.", "values": {"formation_energy_eV_per_atom": -1.013, "energy_above_hull_meV_per_atom": 132, "cohesive_energy_eV_per_atom": 6.2, "band_gap_eV": 0.0, "states_at_fermi_level_per_eV_per_atom": 0.13, "unenhanced_sommerfeld_coefficient_mJ_per_K2_per_mol_of_atoms": 0.3, "density_g_per_cm3": 9.98, "volume_Å3_per_atom": 11.68, "magnetic_order": "antiferromagnetic", "kind_of_order_is_decided_in_this_method": true, "net_moment_μB_per_formula_unit": 0.0, "formation_energy_with_spin_orbit_eV_per_atom": -1.008, "band_gap_with_spin_orbit_eV": 0.0, "states_at_fermi_level_with_spin_orbit_per_eV_per_atom": 0.13, "dimensions_of_bonding": 3, "is_polar": false, "nearest_neighbours_Å": {"Fe–N": 1.89, "Ta–N": 2.05, "Sr–N": 2.46}, "neighbours": {"Sr": "8 N (2 at 2.46, 4 at 2.62 and 2 at 2.95 Å) and 3 Fe (1 at 2.92 and 2 at 2.98 Å)", "Fe": "4 N (2 at 1.89 and 2 at 1.95 Å) and 4 Ta at 2.68 Å [FeN₄ tetrahedron]", "Ta": "6 N at 2.05 to 2.25 Å, 2 Fe at 2.68 Å and 5 Ta (1 at 3.07, 2 at 3.16 and 2 at 3.25 Å) [TaN₆ octahedron, uneven bonds, angles 81 to 98°]", "N1": "4 Ta at 2.20 Å and 2 Sr at 2.95 Å", "N2": "2 Fe at 1.89 Å (114° apart), 2 Ta at 2.25 Å and 2 Sr at 2.46 Å", "N3": "1 Fe at 1.95 Å, 3 Ta (1 at 2.05 and 2 at 2.24 Å) and 2 Sr at 2.62 Å"}, "shortest_distances_of_other_pairs_Å": {"Sr–Sr": 3.16, "Fe–Fe": 3.16, "Sr–Ta": 3.58}, "lowest_mixture_of_other_formulas": [{"formula": "Ta3N5", "space_group": "Cmcm", "share_of_atoms": 0.5, "formation_energy_eV_per_atom": -1.274, "structure_is_from": "the Materials Project"}, {"formula": "Sr2TaN3", "space_group": "C2/c", "share_of_atoms": 0.375, "formation_energy_eV_per_atom": -1.357, "structure_is_from": "the Materials Project"}, {"formula": "Fe", "share_of_atoms": 0.125}], "energy_above_that_mixture_meV_per_atom": 132}, "structure": {"cell": {"a": 3.159, "b": 10.895, "c": 10.858}, "sites": [["Sr", "4c", 0, 0.1065, 0.25], ["Fe", "4c", 0, 0.8388, 0.25], ["Ta", "8f", 0, 0.3693, 0.0528], ["N", "4a", 0, 0, 0], ["N", "4c", 0, 0.4336, 0.25], ["N", "8f", 0, 0.2667, 0.6052]], "relaxed_in": "r²SCAN", "before_relaxation": {"source": "a calculated one from the Alexandria database", "space_group": "Cmcm", "cell": {"a": 3.125, "b": 11.02, "c": 10.911}, "sites": [["Sr", "4c", 0, 0.1054, 0.25], ["Fe", "4c", 0, 0.8375, 0.25], ["Ta", "8f", 0, 0.3684, 0.0545], ["N", "4a", 0, 0, 0], ["N", "4c", 0, 0.4306, 0.25], ["N", "8f", 0, 0.2661, 0.6065]]}}, "notes_on_the_results": {"notes": ["Through its 8 N, Sr shares faces with 2 Sr, edges with 3 Fe and 10 Ta, and corners with 2 Sr, 2 Fe and 4 Ta. Through its 4 N, Fe shares edges with 3 Sr and 4 Ta, and corners with 2 Sr, 2 Fe (Fe–N–Fe 114°) and 2 Ta. Through its 6 N, Ta shares edges with 5 Sr, 2 Fe and 5 Ta, and corners with 2 Sr, 1 Fe and 3 Ta (Ta–N–Ta 144 to 180°).", "The formation energy is relative to fcc Sr (ferromagnetic in r²SCAN, unlike the real metal; the moments lower that metal by about 8 meV per Sr atom), ferromagnetic bcc Fe, bcc Ta and N₂ molecules.", "In its magnetic order, a distortion strains the crystal by up to 0.2% and shifts atoms by up to 0.02 Å, which is averaged out in the structure that is given.", "It has no gap, as the valence and conduction bands overlap, by at least 0.39 eV.", "With spin–orbit coupling it has no gap, as the valence and conduction bands overlap by at least 0.39 eV. Without it there is none, as they overlap by at least 0.39 eV. The two overlaps come from different k-points, so a change in them needn't all be the coupling's.", "Its bands, in r²SCAN, touch or overlap only slightly, and that functional can close a real gap."]}, "run_times": {"relaxation_and_ground_state": ["The learned potential PET-OMat, first guess at the structure, which DFT may not use (16 atoms): 8 s on 4 vCPUs (AMD EPYC).", "r²SCAN single point, 2 runs (16 atoms): 13 s (192 k-points, light settings) and 24 s (80 k-points, spin-polarised) on 4 vCPUs (Intel Xeon).", "r²SCAN single point, 25 runs (spin-polarised): from 8 s (16 atoms, 192 k-points, light settings) to 2.0 min (64 atoms, 48 k-points, light settings) on 16 vCPUs, summing to 14 min.", "r²SCAN relaxation, 7 runs: from 19 s (16 atoms, 192 k-points, 8 steps) to 2.7 min (32 atoms, 280 k-points, spin-polarised, 5 steps) on 16 vCPUs, summing to 8.8 min.", "r²SCAN single point with band energies, 3 runs (32 atoms, 240 k-points, spin-polarised): from 68 s (bands at 218 k-points) to 1.8 min (bands at 41 k-points) on 16 vCPUs, summing to 4.2 min.", "r²SCAN single point with density of states (32 atoms, 48 k-points, 384-point k-mesh for the density of states, spin-polarised): 40 s on 16 vCPUs (AMD EPYC).", "r²SCAN+SOC single point with density of states (32 atoms, 48 k-points, 384-point k-mesh for the density of states): 5.8 min on 16 vCPUs (Intel Xeon).", "r²SCAN+SOC single point with band energies (32 atoms, 48 k-points, bands at 13 k-points): 47 s on 16 vCPUs (AMD EPYC).", "Together these used 9.2 vCPU-hours."]}}